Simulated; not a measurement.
{"subject": "Diffusion of C as an interstitial along the coincidence interface of Al-terminated θ-CuAl2(001) with TiN(001)", "series": ["Interstitials diffusing along the coincidence interface of Al-terminated θ-CuAl2(001) with TiN(001), in which the moving element changes", "Diffusion of C as an interstitial along interfaces of CuAl2 (θ phase), in which the liner or cap changes"], "method": "Plane-wave PAW r²SCAN, at a cutoff of 510 eV, with no spin–orbit coupling, zero-point energy, tunnelling or entropy. The periodic cell has 136 sites and one defect, 8.5 Å from its images. Its size is fixed, as are the atoms at its second interface, 15.1 Å away through the CuAl2 and 8.5 Å on the other side. The perfect crystal's cell has 96 sites, and meshes that are about as dense. A learned potential proposed the defect's forms and the hops between them, some of several atoms at once, from 4.5 Å into the CuAl2, where heights are negative, to 1.0 Å beyond the interface. The guest wasn't tried on the sites of the TiN or inside that, where it may lie lower. An optimiser of ours then relaxed on r²SCAN's forces the forms that might be lowest, and the forms and saddles of the lowest routes, aiming at 0.03 eV/Å, on 5 k-points and with a Gaussian smearing of 0.25 eV. Those runs had no spin. Hops in which atoms pass from site to site in a ring round the cell, or that take an antisite about half its width from the rest of the defect, were left out. Each relaxed hop was traced from end to end, in steps that move no atom by more than about 1 Å, so a short one may have no points but its ends and its top. No frequencies were calculated. Each energy is a single point on 35 k-points, with a search for lower electronic states, extrapolated from a smearing of 0.15 eV. There the program solves a few k-points and interpolates to the rest, and the search's trials take a coarser mesh. The other methods are such single points on r²SCAN's deciding structures, on 35 k-points, scaled to their own volume of CuAl2: PBEsol (480 eV, lengths × 1.0011) and RPBE (480 eV, lengths × 1.0199). Lengths, charges and moments are r²SCAN's. A route is a chain of hops that carries C on without end, at least partly along the named direction, and its migration barrier is its highest point over that defect's lowest form. Each migration barrier counts from the lowest state in its own cell, so where the interface binds the mover it can have a higher one than the crystal and still carry more.", "known_errors": "In random cases without a gap, a second search, twice as hard and on another potential, changed the easiest direction's value by 0.03 eV on average (2% of the mean value), and by over 0.1 eV in 4 of 32, and the other direction's by 0.02 eV on average (1% of the mean value), and by over 0.1 eV in 3 of 32. In tests, mostly of metals' grain boundaries, a new search in a cell of about twice the area changed the easiest direction's value by 0.15 eV on average (8% of the mean value), and by over 0.1 eV in 7 of 12, and the other direction's by 0.13 eV on average (6% of the mean value), and by over 0.1 eV in 3 of 11. One ordered boundary or interface at 0 K isn't a real one, which is more disordered and has many routes.", "lab_check": "This sort missed its lab check, of activation energies along wires' interfaces. Differences between liners or caps were off by 0.39 eV, or 128% of their measured size. Real liners and caps are often amorphous, and ours are crystals.", "clean_interface": {"method": "r²SCAN", "surface_cells_of_wire_and_partner": [1, 4], "angle_between_their_shortest_lattice_vectors_deg": 0.0, "wire_strain_percent": 0, "partner_principal_strains_percent": [0.3, 0.3], "wire_thickness_A": 15.1, "partner_thickness_A": 8.5, "wire_atoms_in_a_full_layer": 12, "wire_atoms_added_at_the_interface": 0, "wires_outer_layers": [{"atoms": 8, "spacing_from_the_partners_first_layer_A": 2.02}, {"atoms": 4, "spacing_from_the_partners_first_layer_A": 3.23}], "pairs_across_the_interface": {"Al-N": {"shortest_A": 1.96, "within_2.3_A": {"pairs_per_nm2": 11.1, "mean_A": 1.96}}, "Al-Ti": {"shortest_A": 2.92, "within_3.37_A": {"pairs_per_nm2": 44.4, "mean_A": 2.97}}, "Cu-N": {"shortest_A": 3.82}, "Cu-Ti": {"shortest_A": 3.28, "within_3.5_A": {"pairs_per_nm2": 5.6, "mean_A": 3.28}}}, "work_of_separation_J_m2": 1.68, "work_of_adhesion_against_a_perfect_face_J_m2": 1.68, "work_of_parting_one_layer_within_the_wire_J_m2": 2.53, "found_by": "learned potentials' searches over translations and the number of the wire's formula units, with the lowest forms relaxed in r²SCAN. The orientation and termination were chosen, and the interface was kept sharp."}, "in_the_perfect_crystal": [{"defect": "C as an interstitial", "searched": {"PET-MAD": {"starts": 31, "forms": 4, "paths": 105}, "r²SCAN": {"forms": 1, "paths": 1, "further_tops_looked_at": 8}}, "forms": [{"form": "A", "C": {"neighbours_A": {"Al": [1.95, 1.95, 1.95, 1.96]}, "next_atom_beyond_those_A": 3.04, "Voronoi_volume_A3": 10.8}, "over_the_lowest_form_eV": {"r²SCAN": 0.0}}], "main_hops": [{"hop": 1, "between_forms": ["A", "A"], "atoms_that_move_A": [["C", 2.4]], "C_at_the_top": {"neighbours_A": {"Al": [1.95, 1.96, 2.09, 2.37, 2.37], "Cu": [2.26, 2.27]}, "next_atom_beyond_those_A": 3.08, "Voronoi_volume_A3": 9.4, "Bader_charge_e": -2.75}, "top_over_its_two_ends_eV": {"r²SCAN": [0.85, 0.85]}, "top_over_the_lowest_form_eV": {"r²SCAN": 0.85}}], "lowest_route_in_any_direction": {"hops_in_a_repeat": 2, "repeat_A": 4.8, "highest_hop": 1, "migration_barrier_eV": {"r²SCAN": 0.85, "PBEsol": 0.72, "RPBE": 0.77}}}], "at_the_interface": [{"defect": "C as an interstitial", "searched": {"PET-MAD": {"starts": 63, "forms": 12, "paths": 1170}, "r²SCAN": {"forms": 8, "paths": 6, "further_tops_looked_at": 20}}, "forms": [{"form": "A", "C": {"height_A": -1.12, "neighbours_A": {"Al": [1.99, 1.99, 2.02, 2.03], "Ti": [2.17]}, "next_atom_beyond_those_A": 2.93, "Voronoi_volume_A3": 11.1}, "atoms_between_sites": ["C", "Cu"], "host_atoms_well_off_their_sites": 1, "over_the_lowest_form_eV": {"r²SCAN": 0.0}}, {"form": "B", "C": {"height_A": -1.52, "neighbours_A": {"Al": [1.99, 2.0, 2.05, 2.07]}, "next_atom_beyond_those_A": 2.58, "Voronoi_volume_A3": 11.2}, "atoms_between_sites": ["C", "Cu"], "host_atoms_well_off_their_sites": 1, "over_the_lowest_form_eV": {"r²SCAN": 0.32}}, {"form": "C", "C": {"height_A": -1.56, "neighbours_A": {"Al": [1.97, 2.04, 2.04, 2.08]}, "next_atom_beyond_those_A": 2.64, "Voronoi_volume_A3": 11.2}, "atoms_between_sites": ["C", "Cu", "Cu"], "host_atoms_well_off_their_sites": 2, "over_the_lowest_form_eV": {"r²SCAN": 0.43}}, {"form": "D", "C": {"height_A": -0.97, "neighbours_A": {"Cu": [1.87], "Al": [2.05, 2.05, 2.05, 2.06], "Ti": [2.05]}, "next_atom_beyond_those_A": 2.88, "Voronoi_volume_A3": 8.3, "Bader_charge_e": -2.95}, "over_the_lowest_form_eV": {"r²SCAN": 0.79}}], "main_hops": [{"hop": 1, "between_forms": ["A", "D"], "atoms_that_move_A": [["Cu", 3.41]], "Cu_at_the_top": {"height_A": -2.47, "neighbours_A": {"C": [2.14], "Al": [2.25, 2.25, 2.42, 2.43, 2.52]}, "next_atom_beyond_those_A": 2.84, "Voronoi_volume_A3": 13.3}, "top_over_its_two_ends_eV": {"r²SCAN": [1.44, 0.65]}, "top_over_the_lowest_form_eV": {"r²SCAN": 1.44}}, {"hop": 2, "between_forms": ["A", "B"], "atoms_that_move_A": [["C", 2.52]], "C_at_the_top": {"height_A": -1.97, "neighbours_A": {"Al": [1.95, 1.96, 2.09, 2.16]}, "next_atom_beyond_those_A": 2.77, "Voronoi_volume_A3": 12.1, "Bader_charge_e": -2.81}, "top_over_its_two_ends_eV": {"r²SCAN": [1.44, 1.12]}, "top_over_the_lowest_form_eV": {"r²SCAN": 1.44}}, {"hop": 3, "between_forms": ["B", "C"], "atoms_that_move_A": [["Cu", 2.89]], "Cu_at_the_top": {"height_A": -2.75, "neighbours_A": {"Al": [2.27, 2.29, 2.32, 2.47, 2.54], "Cu": [2.49]}, "next_atom_beyond_those_A": 3.04, "Voronoi_volume_A3": 14.6}, "top_over_its_two_ends_eV": {"r²SCAN": [1.24, 1.13]}, "top_over_the_lowest_form_eV": {"r²SCAN": 1.57}}], "lowest_route_along_[010]": {"highest_hop": 3, "migration_barrier_eV": {"r²SCAN": 1.57, "PBEsol": 1.53, "RPBE": 1.33}}, "lowest_route_along_[-100]": {"highest_hop": 3, "migration_barrier_eV": {"r²SCAN": 1.57, "PBEsol": 1.53, "RPBE": 1.33}}}], "result": {"in the perfect crystal": {"migration_barrier_eV": {"r²SCAN": 0.85, "PBEsol": 0.72, "RPBE": 0.77}}, "along [010]": {"migration_barrier_eV": {"r²SCAN": 1.57, "PBEsol": 1.53, "RPBE": 1.33}}, "along [-100]": {"migration_barrier_eV": {"r²SCAN": 1.57, "PBEsol": 1.53, "RPBE": 1.33}}, "segregation_energy_eV_negative_if_bound": {"r²SCAN": -0.12, "PBEsol": -0.09, "RPBE": -0.08}, "easiest_top_over_the_lowest_state_in_the_perfect_crystal_eV": {"r²SCAN": 1.45, "PBEsol": 1.44, "RPBE": 1.25}, "easiest_direction_less_the_perfect_crystal_eV": {"r²SCAN": 0.72, "PBEsol": 0.81, "RPBE": 0.56}, "agreement": "The methods agree on the sign. In r²SCAN, PBEsol and RPBE the migration barrier is higher along the interface. They span 0.25 eV, or 31% of the largest.", "with_the_segregation_energy_counted": {"about": "That difference plus the segregation energy is the change in the activation energy of the flux that this defect carries, while it's dilute and in equilibrium with the perfect crystal. A strongly bound one soon fills its sites, and then gains less. Another defect may carry more.", "easiest_direction_less_the_perfect_crystal_eV": {"r²SCAN": 0.6, "PBEsol": 0.72, "RPBE": 0.48}, "agreement": "The methods agree on the sign. In r²SCAN, PBEsol and RPBE that flux has a higher activation energy along the interface. They span 0.24 eV, or 33% of the largest."}, "log10_rates": {"about": "The common logarithm of (kT/h) exp(−E/kT), per second, with that migration barrier as E. The prefactor is assumed, and entropies and correlation are left out, so it may be off by a few powers of ten. It's for a defect that is already there.", "at_100_C": {"easiest direction": {"r²SCAN": -8.3, "PBEsol": -7.8, "RPBE": -5.1, "spread": 3.2}, "perfect crystal": {"r²SCAN": 1.4, "PBEsol": 3.2, "RPBE": 2.5, "spread": 1.8}}, "at_400_C": {"easiest direction": {"r²SCAN": 1.4, "PBEsol": 1.7, "RPBE": 3.2, "spread": 1.8}, "perfect crystal": {"r²SCAN": 6.8, "PBEsol": 7.8, "RPBE": 7.4, "spread": 1.0}}}}, "structures": {"of": "C as an interstitial, at the interface, relaxed in r²SCAN", "cell_A": [[6.0007, 6.0007, 0.0], [-6.0007, 6.0007, 0.0], [0.0, 0.0, 23.5933]], "interface_at_z_A": 11.8, "symbols": "Cu Cu Al Al Al Al Ti N Ti N Ti N Ti N Cu Cu Al Al Al Al Ti N Ti N Ti N Ti N Cu Cu Al Al Al Al Cu Cu Al Al Al Al Cu Cu Al Al Al Al Cu Cu Al Al Al Al Cu Cu Al Al Al Al Ti N Ti N Ti N Ti N Ti N Ti N Ti N Ti N Ti N Ti N Ti N Ti N Cu Cu Al Al Al Al Cu Cu Al Al Al Al Cu Cu Al Al Al Al Cu Cu Al Al Al Al Cu Cu Al Al Al Al Ti N Ti N Ti N Ti N Ti N Ti N Ti N Ti N Ti N Ti N Ti N Ti N C", "lowest_form_A": [[0.0, 0.0, 21.01], [3.0, 3.0, 21.01], [1.0, 2.01, 22.21], [5.01, 4.0, 22.21], [4.0, 1.0, 22.21], [2.01, 5.01, 22.21], [4.49, 1.49, 19.11], [3.0, 0.0, 19.08], [4.51, 4.49, 19.11], [3.0, 3.0, 19.1], [1.51, 4.51, 19.11], [0.0, 3.0, 19.08], [1.49, 1.51, 19.11], [0.0, 0.0, 19.1], [0.0, 6.0, 21.01], [3.0, 9.0, 21.01], [1.0, 8.01, 22.21], [5.01, 10.0, 22.21], [4.0, 7.0, 22.21], [2.01, 11.01, 22.21], [4.49, 7.49, 19.11], [3.0, 6.0, 19.08], [4.51, 10.49, 19.11], [3.0, 9.0, 19.1], [1.51, 10.51, 19.11], [0.0, 9.0, 19.08], [1.49, 7.51, 19.11], [0.0, 6.0, 19.1], [3.0, 3.01, 23.41], [0.0, 0.01, 23.4], [3.96, 5.07, 0.98], [2.05, 0.98, 0.99], [0.96, 3.98, 1.0], [5.06, 2.07, 0.98], [0.0, 0.04, 2.18], [3.01, 3.04, 2.19], [0.97, 2.08, 3.36], [5.05, 4.02, 3.37], [3.98, 1.02, 3.37], [2.05, 5.09, 3.36], [3.01, 3.07, 4.57], [0.02, 0.06, 4.57], [3.98, 5.12, 5.75], [2.07, 1.03, 5.74], [0.99, 4.04, 5.78], [5.06, 2.12, 5.76], [0.04, 0.08, 6.99], [3.03, 3.1, 6.99], [0.99, 2.15, 7.96], [5.09, 4.03, 8.04], [3.96, 1.02, 8.06], [2.14, 5.21, 8.04], [-0.28, 2.81, 9.92], [0.0, 0.02, 9.57], [4.48, 4.41, 10.78], [1.7, 1.53, 10.71], [1.58, 4.32, 10.67], [4.52, 1.58, 10.79], [2.99, -0.01, 12.87], [1.48, 4.48, 12.68], [2.98, 3.0, 12.85], [1.5, 1.48, 12.71], [-0.02, 2.99, 12.79], [4.52, 1.49, 12.77], [0.0, -0.0, 12.88], [4.51, 4.49, 12.78], [1.5, 4.48, 14.88], [-0.0, 2.99, 14.88], [1.5, 1.5, 14.88], [-0.0, -0.01, 14.9], [4.5, 1.5, 14.89], [3.0, -0.0, 14.91], [4.5, 4.48, 14.9], [3.0, 2.99, 14.93], [0.0, 3.0, 17.0], [4.5, 1.49, 17.05], [0.0, 0.0, 17.0], [4.5, 4.5, 17.05], [3.0, -0.0, 17.0], [1.5, 4.5, 17.04], [3.0, 3.0, 17.01], [1.5, 1.5, 17.04], [3.0, 9.01, 23.42], [0.0, 6.01, 23.4], [3.96, 11.06, 0.99], [2.05, 6.98, 1.0], [0.96, 9.98, 1.0], [5.05, 8.07, 1.0], [0.0, 6.03, 2.19], [3.01, 9.03, 2.22], [0.96, 8.08, 3.39], [5.05, 10.02, 3.4], [3.97, 7.01, 3.4], [2.04, 11.09, 3.38], [3.0, 9.06, 4.62], [0.02, 6.06, 4.58], [3.95, 11.14, 5.76], [2.06, 7.03, 5.8], [0.96, 10.03, 5.81], [5.07, 8.12, 5.76], [0.03, 6.09, 7.0], [2.99, 9.09, 7.03], [0.95, 8.11, 8.16], [5.02, 10.11, 8.03], [4.06, 7.08, 8.11], [2.06, 11.15, 8.19], [3.04, 9.01, 9.57], [0.04, 6.05, 9.54], [4.32, 10.73, 10.75], [1.49, 7.51, 10.8], [1.42, 10.43, 10.78], [4.22, 7.19, 10.83], [2.97, 5.96, 12.88], [1.5, 10.5, 12.75], [3.0, 9.0, 12.87], [1.49, 7.48, 12.76], [0.02, 9.0, 12.88], [4.48, 7.48, 12.76], [0.01, 5.97, 12.87], [4.49, 10.49, 12.72], [1.5, 10.5, 14.88], [0.0, 8.99, 14.92], [1.49, 7.49, 14.89], [-0.0, 5.99, 14.9], [4.5, 7.49, 14.88], [3.0, 5.99, 14.92], [4.5, 10.5, 14.87], [3.0, 8.99, 14.9], [0.0, 9.0, 17.01], [4.5, 7.5, 17.04], [0.0, 5.99, 17.0], [4.5, 10.5, 17.04], [3.0, 6.0, 17.0], [1.5, 10.5, 17.04], [3.01, 9.0, 17.0], [1.5, 7.5, 17.04], [3.11, 2.98, 10.68]], "top_of_the_easiest_route_A": [[0.0, 0.0, 21.01], [3.0, 3.0, 21.01], [1.0, 2.01, 22.21], [5.01, 4.0, 22.21], [4.0, 1.0, 22.21], [2.01, 5.01, 22.21], [4.49, 1.49, 19.11], [3.0, 0.0, 19.08], [4.51, 4.49, 19.11], [3.0, 3.0, 19.1], [1.51, 4.51, 19.11], [0.0, 3.0, 19.08], [1.49, 1.51, 19.11], [0.0, 0.0, 19.1], [0.0, 6.0, 21.01], [3.0, 9.0, 21.01], [1.0, 8.01, 22.21], [5.01, 10.0, 22.21], [4.0, 7.0, 22.21], [2.01, 11.01, 22.21], [4.49, 7.49, 19.11], [3.0, 6.0, 19.08], [4.51, 10.49, 19.11], [3.0, 9.0, 19.1], [1.51, 10.51, 19.11], [0.0, 9.0, 19.08], [1.49, 7.51, 19.11], [0.0, 6.0, 19.1], [2.99, 2.97, 23.41], [-0.03, -0.03, 23.42], [3.9, 4.98, 1.0], [2.0, 0.88, 0.98], [0.9, 3.88, 0.97], [5.0, 1.97, 1.03], [-0.07, -0.12, 2.22], [2.92, 2.9, 2.2], [0.86, 1.88, 3.39], [4.94, 3.81, 3.38], [3.86, 0.79, 3.32], [1.95, 4.9, 3.41], [2.89, 2.79, 4.57], [-0.15, -0.18, 4.62], [3.76, 4.8, 5.78], [1.92, 0.67, 5.74], [0.8, 3.74, 5.7], [4.88, 1.79, 5.75], [-0.27, -0.27, 7.03], [2.86, 2.6, 6.97], [0.75, 1.74, 7.95], [4.58, 3.86, 8.29], [3.78, 0.64, 8.25], [1.76, 4.25, 8.18], [0.14, 3.06, 9.9], [-0.13, -0.06, 9.57], [4.35, 4.53, 10.86], [1.71, 1.38, 10.66], [1.64, 4.66, 10.85], [4.74, 1.83, 10.77], [3.07, 0.07, 12.82], [1.5, 4.54, 12.8], [3.02, 3.04, 12.88], [1.54, 1.53, 12.65], [0.03, 3.05, 12.78], [4.52, 1.55, 12.81], [0.04, 0.03, 12.83], [4.53, 4.56, 12.83], [1.51, 4.53, 14.9], [0.01, 3.02, 14.86], [1.51, 1.53, 14.85], [0.02, 0.03, 14.89], [4.52, 1.54, 14.91], [3.02, 0.03, 14.87], [4.52, 4.54, 14.91], [3.02, 3.03, 14.92], [0.0, 3.01, 17.0], [4.5, 1.51, 17.05], [0.02, 0.02, 17.01], [4.51, 4.51, 17.05], [3.01, 0.01, 16.99], [1.51, 4.51, 17.05], [3.0, 3.0, 17.01], [1.5, 1.51, 17.03], [2.99, 8.97, 23.41], [-0.02, 5.97, 23.41], [3.91, 10.98, 1.0], [2.0, 6.9, 0.99], [0.91, 9.89, 0.98], [5.0, 7.97, 1.04], [-0.06, 5.88, 2.21], [2.92, 8.9, 2.21], [0.87, 7.88, 3.39], [4.93, 9.83, 3.39], [3.85, 6.82, 3.37], [1.94, 10.9, 3.41], [2.87, 8.82, 4.61], [-0.13, 5.82, 4.61], [3.82, 10.87, 5.78], [1.88, 6.73, 5.8], [0.76, 9.74, 5.71], [4.86, 7.83, 5.82], [-0.14, 5.79, 7.08], [2.79, 8.76, 7.02], [0.5, 8.18, 7.94], [4.84, 9.72, 7.98], [3.65, 6.64, 8.15], [1.74, 10.77, 8.1], [2.83, 8.88, 9.52], [1.3, 6.3, 9.04], [4.39, 10.66, 10.64], [1.41, 7.57, 10.95], [1.29, 10.34, 10.76], [4.41, 7.48, 10.78], [3.03, 6.02, 12.9], [1.53, 10.55, 12.69], [3.02, 9.07, 12.83], [1.53, 7.54, 12.85], [-0.02, 9.04, 12.89], [4.52, 7.54, 12.73], [-0.0, 6.04, 12.9], [4.51, 10.56, 12.64], [1.51, 10.53, 14.85], [0.02, 9.03, 14.93], [1.53, 7.53, 14.92], [0.01, 6.03, 14.92], [4.52, 7.53, 14.86], [3.02, 6.03, 14.92], [4.52, 10.52, 14.84], [3.02, 9.03, 14.9], [0.02, 9.02, 17.02], [4.51, 7.52, 17.03], [-0.0, 6.0, 17.01], [4.51, 10.51, 17.03], [3.01, 6.02, 17.01], [1.51, 10.52, 17.03], [3.01, 9.03, 17.01], [1.51, 7.52, 17.05], [3.46, 0.43, 10.27]]}, "notes_on_the_results": {"doubts": ["For C as an interstitial, at the interface: its lowest form also has Cu of the clean cell over 0.7 Å from any site, as when the guest pushes an atom aside or takes its place, or the other material flexes."]}, "run_times": ["search for forms and paths on the learned potential PET-MAD, 2 runs (137 atoms): 2 to 1,956 s each on 16 vCPUs (AMD EPYC).", "r²SCAN relaxations of forms, paths and saddles in the DFT code, 14 runs (97 to 137 atoms): 76 to 3,200 s each on 8 vCPUs (AMD EPYC 9755).", "force constants on the learned potential PET-MAD, from which DFT's optimiser starts, 12 runs (137 atoms): 31 to 65 s each on 8 vCPUs (AMD EPYC, Intel Xeon).", "search for forms and paths on the learned potential PET-MAD, 23 runs (97 to 137 atoms): 2 to 2,011 s each on 8 vCPUs (AMD EPYC, Intel Xeon).", "r²SCAN relaxations of forms, paths and saddles in the DFT code, 16 runs (137 atoms): 10 to 73 s each on one H100.", "r²SCAN single point, with a search for lower electronic states, in the DFT code, 6 runs (137 atoms): 37 to 57 s each on one H100.", "r²SCAN single point, with a search for lower electronic states, in the DFT code (137 atoms): 807 s on 16 vCPUs (Intel Xeon 6975P-C).", "PBEsol stresses of the perfect crystal, for its lattice, in the DFT code (6 atoms): 51 s on 16 vCPUs (AMD EPYC).", "PBEsol single point, with a search for lower electronic states, in the DFT code, 2 runs (137 atoms): 23 to 24 s each on one H100.", "RPBE stresses of the perfect crystal, for its lattice, in the DFT code (6 atoms): 49 s on 16 vCPUs (AMD EPYC).", "RPBE single point, with a search for lower electronic states, in the DFT code, 2 runs (137 atoms): 29 s each on one H100.", "r²SCAN single point, with a search for lower electronic states, in the DFT code (136 atoms): 39 s on one H200.", "PBEsol single point, with a search for lower electronic states, in the DFT code (136 atoms): 20 s on one H200.", "RPBE single point, with a search for lower electronic states, in the DFT code (136 atoms): 23 s on one H200.", "r²SCAN single point, with a search for lower electronic states, in the DFT code, 3 runs (96 to 97 atoms): 305 to 665 s each on 8 vCPUs (AMD EPYC, AMD EPYC 9755).", "PBEsol single point, with a search for lower electronic states, in the DFT code, 3 runs (96 to 97 atoms): 174 to 254 s each on 8 vCPUs (AMD EPYC, AMD EPYC 9755).", "RPBE single point, with a search for lower electronic states, in the DFT code, 3 runs (96 to 97 atoms): 230 to 308 s each on 8 vCPUs (AMD EPYC, AMD EPYC 9755)."]}